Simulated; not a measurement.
{"formula": "FeSi2", "space_group": "Cmce", "property": "Seebeck coefficient against doping and temperature", "of": {"carriers": "holes"}, "method": {"name": "Boltzmann equation at a constant relaxation time, on HSE06's bands with spin–orbit coupling, as our own script fitted them to its levels and r²SCAN's", "program": "The DFT code and BoltzTraP2 26.3.1", "known_error": "In our tests on 16 doped crystals with gaps under 1 eV in r²SCAN, it missed 66 measured coefficients by 20 μV/K in the median, and nine in ten by under 70."}, "notes": ["BoltzTraP2 interpolated the bands from 199 k-points that symmetry leaves distinct, and misses further points near the edges by about 3 meV.", "In an intermetallic compound of a transition metal, HSE06 can make the gap far too wide.", "Each mass is that of one parabolic band with as many holes and the same conductivity or Seebeck coefficient.", "The values without an axis are for grains of all orientations side by side.", "While one sign of carrier conducts, the coefficient depends on how the relaxation time changes with energy, and not on its length. The second set of values has scattering in proportion to the density of states, which in doped crystals missed measurements by more, nearly always falling short, and sometimes had the wrong sign.", "The highest power factor is sought among the dopings of 10¹⁷ to 10²¹ per cm³ that give the coefficient the carriers' own sign, and leave the Fermi level within 0.5 eV of the gap.", "Doping only moves the Fermi level in the static crystal's bands, which is crude at 10²¹ per cm³. Phonon drag and polarons are left out, and whether the crystal can be so doped or so heated isn't calculated.", "The remaining notes are on the crystal's structure and ground state.", "In an intermetallic compound, boride, carbide or silicide of a transition metal, the gap in r²SCAN can be too wide as well as too narrow."], "caution": "Some of these results are doubtful; see the notes after them.", "values": {"net_doping_per_cm3": [1e+18, 1e+19, 1e+20, 1e+21], "seebeck_coefficient_microvolt_per_K": {"300 K": [344, 174, 126, 70], "600 K": [559, 371, 231, 110], "900 K": [681, 485, 302, 143]}, "seebeck_coefficient_with_scattering_by_density_of_states_microvolt_per_K": {"300 K": [269, 105, -47, 24], "600 K": [406, 214, 46, -14], "900 K": [506, 310, 124, -4]}, "seebeck_coefficient_by_axis_microvolt_per_K": {"a": {"300 K": [341, 171, 118, 61], "600 K": [544, 355, 214, 92], "900 K": [660, 464, 282, 124]}, "b": {"300 K": [350, 182, 137, 69], "600 K": [573, 385, 240, 108], "900 K": [688, 492, 306, 142]}, "c": {"300 K": [342, 170, 122, 80], "600 K": [561, 374, 238, 127], "900 K": [693, 497, 315, 158]}}, "conductivity_over_relaxation_time_1e18_per_ohm_m_s": {"300 K": [0.088, 0.82, 4.9, 31], "600 K": [0.05, 0.48, 3.8, 26], "900 K": [0.031, 0.31, 2.9, 21]}, "conductivity_over_relaxation_time_by_axis_1e18_per_ohm_m_s": {"a": {"300 K": [0.097, 0.89, 5.1, 28], "600 K": [0.051, 0.49, 3.8, 23], "900 K": [0.03, 0.29, 2.6, 18]}, "b": {"300 K": [0.081, 0.77, 5.1, 35], "600 K": [0.05, 0.49, 4.1, 29], "900 K": [0.033, 0.33, 3.1, 24]}, "c": {"300 K": [0.086, 0.8, 4.4, 29], "600 K": [0.048, 0.46, 3.7, 26], "900 K": [0.031, 0.31, 2.9, 23]}}, "undoped_seebeck_coefficient_microvolt_per_K": {"900 K": 754}, "undoped_seebeck_coefficient_with_scattering_by_density_of_states_microvolt_per_K": {"900 K": 826}, "undoped_seebeck_coefficient_by_axis_microvolt_per_K": {"a": {"900 K": 788}, "b": {"900 K": 726}, "c": {"900 K": 754}}, "undoped_conductivity_over_relaxation_time_1e18_per_ohm_m_s": {"900 K": 0.00082}, "undoped_conductivity_over_relaxation_time_by_axis_1e18_per_ohm_m_s": {"a": {"900 K": 0.00075}, "b": {"900 K": 0.00089}, "c": {"900 K": 0.00082}}, "undoped_carriers_of_each_sign_per_cm3": {"900 K": 2.3e+16}, "fermi_level_below_the_valence_band_top_eV": {"300 K": [-0.03, 0.04, 0.15, 0.27], "600 K": [-0.17, -0.05, 0.09, 0.25], "900 K": [-0.36, -0.18, 0.0, 0.22]}, "conductivity_mass_in_electron_masses": {"300 K": [0.32, 0.34, 0.58, 0.92], "600 K": [0.57, 0.59, 0.73, 1.1], "900 K": [0.9, 0.91, 0.98, 1.3]}, "seebeck_mass_in_electron_masses": {"300 K": [0.31, 0.35, 1.0, 2.4], "600 K": [0.83, 0.89, 1.3, 2.0], "900 K": [1.4, 1.4, 1.6, 1.9]}, "highest_power_factor_over_relaxation_time_1e10_W_per_m_K2_s": {"300 K": 19, "600 K": 35, "900 K": 45}, "doping_at_that_power_factor_per_cm3": {"300 K": 5e+20, "600 K": 6e+20, "900 K": 7e+20}, "seebeck_coefficient_at_that_power_factor_microvolt_per_K": {"300 K": 104, "600 K": 144, "900 K": 167}, "gap_of_these_bands_eV": 1.6}, "structure": {"cell": {"a": 9.815, "b": 7.704, "c": 7.755}, "sites": [["Fe", "8d", 0.2168, 0, 0], ["Fe", "8f", 0, 0.1932, 0.1878], ["Si", "16g", 0.1267, 0.0444, 0.727], ["Si", "16g", 0.1282, 0.2265, 0.4506]], "relaxed_in": "r²SCAN", "starting_structure": "a measured one from the Crystallography Open Database"}, "ground_state": {"method": "r²SCAN", "program": "dft", "energy_above_hull_meV_per_atom": 0, "magnetic_order": "none"}, "notes_on_the_results": {"notes": ["The bands are r²SCAN's, corrected by a fit to HSE06's own levels at 62 k-points. Near the edges the fit misses a point that is left out of it by about 30 meV, on average.", "The bands have a gap of 1.60 eV, against a gap of 0.95 eV in r²SCAN with spin–orbit coupling.", "Within 0.3 eV of their top, the valence bands have maxima at the zone-boundary point k = (1, 0, 0) (one valley), at Γ (one valley, 0.16 eV lower), at a point near k = (0.43, 0.3, 0) (4 valleys, 0.20 eV lower) and at the zone-boundary point k = (1, 0, 0) (one valley, 0.24 eV lower). Here k is in the reciprocal axes of the conventional cell. Near the valence band's top the fit misses one of HSE06's own levels by 45 meV, so a valley there may be only the fit's, and the holes' masses and coefficients may be well off. Near the conduction band's bottom the fit misses one of HSE06's own levels by 87 meV. Valleys with a barrier of under 15 meV between them count as one.", "The undoped values hang on the gap, and the coefficient above all on the assumption that electrons and holes have the same relaxation time. At 900 K they hold only for a perfect crystal, since a real one's defects can outnumber so few carriers. At 900 K the coefficient can be tens of μV/K off, since the sums count no state over 18 kT from the Fermi level. At 300 and 600 K the gap is too wide for the sums to give them."]}, "run_times": {"this_property": ["r²SCAN+SOC single point with band energies, 8 runs (24 atoms, 60 k-points): from 24 s (bands at 8 k-points) to 56 s (bands at 66 k-points) on 16 vCPUs (AMD EPYC), summing to 5.3 min.", "Gaussian-process model of a hybrid's correction to the bands, 5 runs: 2 to 4 s each on 4 vCPUs (AMD EPYC), summing to 15 s.", "HSE06+SOC single point with band energies, 9 runs (24 atoms, 3×3×3 k-mesh, bands at 6 k-points, light settings): 1.9 to 2.8 min each on 32 vCPUs (AMD EPYC), summing to 20 min.", "BoltzTraP2, band interpolation and Boltzmann transport (24 atoms, 19 bands, 199 irreducible k-points): 17 s on 4 vCPUs (AMD EPYC).", "BoltzTraP2, band interpolation and search for valleys (24 atoms, 19 bands, 199 irreducible k-points): 10 s on 4 vCPUs (AMD EPYC).", "Together these used 12 vCPU-hours."]}}